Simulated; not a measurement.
{"formula": "Zn5SeS4", "space_group": "I-4m2", "property": "band gap under pressure", "method": {"name": "r²SCAN, from cells of slightly less and more volume with the shape and atoms relaxed, at 0 K", "program": "dft", "known_error": "In our tests of r²SCAN on nine mostly stiff crystals without moments, the gap's dE/d ln V was on average 1.0 eV from the measured one and its dE/dP 7 meV per GPa, though a soft crystal's error per GPa can be many times that."}, "notes": ["The remaining notes are on the crystal's structure and ground state.", "The gap in r²SCAN is typically 20 to 30% too narrow, by our tests."], "structure": {"cell": {"a": 3.851, "c": 27.201}, "sites": [["Zn", "2a", 0, 0, 0], ["Zn", "4e", 0, 0, 0.1957], ["Zn", "4e", 0, 0, 0.4022], ["Se", "2c", 0, 0.5, 0.25], ["S", "4f", 0, 0.5, 0.0489], ["S", "4f", 0, 0.5, 0.6468]], "relaxed_in": "r²SCAN", "starting_structure": "a calculated one from the Materials Project"}, "values": {"gap_slope_with_pressure_meV_per_GPa": 58.8, "gap_slope_with_log_volume_eV": -4.46, "least_direct_gap_slope_with_log_volume_eV": -4.46, "hydrostatic_bulk_modulus_GPa": 75.7}, "ground_state": {"method": "r²SCAN", "program": "dft", "energy_above_hull_meV_per_atom": 6, "band_gap_eV": 2.43, "magnetic_order": "none"}, "notes_on_the_results": {"notes": ["With 2% less and more volume (steps of 0.02 in ln V), and the shape and atoms relaxed, the pressure changes by +1.58 and −1.45 GPa, which is a bulk modulus of 75.7 GPa. Each 1% of volume changes a by 0.34% and c by 0.33%.", "The r²SCAN gap changes by +89 meV when squeezed and by −89 meV when stretched, so dE/d ln V is −4.46 eV and dE/dP is 58.8 meV per GPa.", "The gap stays direct, so the least direct gap has nearly the same slope."]}, "run_times": {"this_property": ["r²SCAN relaxation in a fixed cell, 5 runs (10 atoms, 200 k-points): from 6 s (1 step) to 12 s (2 steps) on 16 vCPUs (AMD EPYC), summing to 46 s.", "r²SCAN single point with band energies, 3 runs (10 atoms, 49 k-points, bands at 29 k-points): 9 to 10 s each on 4 vCPUs (AMD EPYC), summing to 28 s.", "Together these used 14 vCPU-minutes."]}}